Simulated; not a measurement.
{"formula": "HfCuAl", "space_group": "Imma", "property": "magnetic ground state among collinear orders", "method": {"name": "r²SCAN", "program": "dft", "known_error": "On metals with no moment on V to Ni or in an f shell in our tests, it told rightly whether a magnet has a net moment or is an antiferromagnet in 4 of 7, gave moments to 7 of 18 that have no magnetic order, and made weak magnets' moments several times too large. Its competing phases and elements may have used one too. Put on one zero, their energies agreed within 0.13 meV per atom in nine of ten, but about one magnetic run in fifty ended in another state."}, "notes": ["The moments are spins alone, and a site's is that within a sphere whose radius is about 0.4 of its atom's shortest bond.", "The values with spin–orbit coupling rest on a further run, with no atom moved and the spins started along c. All the others leave it out.", "r²SCAN can give a metal moments that are too large, or that the real one lacks, and can choose the wrong order."], "caution": "Some of these results are doubtful; see the notes after them.", "structure": {"cell": {"a": 5.102, "b": 5.198, "c": 7.147}, "sites": [["Hf", "4e", 0, 0.25, 0.625], ["Cu", "4c", 0.25, 0.25, 0.25], ["Al", "4a", 0, 0, 0]], "relaxed_in": "r²SCAN", "starting_structure": "a guess, made by putting other elements into another crystal's structure, and relaxing or resizing it with learned potentials"}, "values": {"magnetic_order": "ferromagnetic", "kind_of_order_is_decided_in_this_method": true, "net_moment_μB_per_formula_unit": 0.93, "magnetisation_T": 0.23, "site_moments_μB": {"Hf": 0.49, "Cu": 0.06}, "spin_polarisation_at_fermi_level_percent": -8, "with_spin_orbit": {"sizes_of_spin_moments_μB": {"Hf": 0.48}, "net_spin_moment_μB_per_formula_unit": 0.92}, "without_it_on_the_same_k_points": {"sizes_of_spin_moments_μB": {"Hf": 0.49}, "net_spin_moment_μB_per_formula_unit": 0.95}, "list_of_orders": [{"order": "parallel spins", "energy_meV_per_magnetic_atom": 0}, {"order": "spins opposed in half of the Hf–Hf pairs at 3.11 Å, none at 3.15 Å and all at 5.96 Å (0.4 μB on Hf)", "energy_meV_per_magnetic_atom": 13.8}, {"order": "spins opposed in half of the Hf–Hf pairs at 3.11 Å, none at 3.15 Å and none at 5.96 Å (0.4 μB on Hf)", "energy_meV_per_magnetic_atom": 15.5}, {"order": "spins opposed in none of the Hf–Hf pairs at 3.11 Å, half at 3.15 Å and half at 5.96 Å (0.3 μB on Hf)", "energy_meV_per_magnetic_atom": 24}, {"order": "spins opposed in all of the Hf–Hf pairs at 3.11 Å, none at 3.15 Å and none at 5.96 Å (0.2 μB on Hf)", "energy_meV_per_magnetic_atom": 29}]}, "ground_state": {"method": "r²SCAN", "program": "dft", "energy_above_hull_meV_per_atom": 38}, "notes_on_the_results": {"notes": ["By their coarse meshes of k-points, the list's energies can be several meV off.", "The polarisation is averaged over about 0.1 eV, and is negative since it favours the minority spin.", "The crystal lies 38 meV per atom above another structure of this formula, one from Alexandria in space group P-62m.", "This is the lowest state found from 11 collinear starts. The list's distances and energies, per Hf, are from rougher runs with fewer k-points, on the structure relaxed from parallel spins. With the two compared states relaxed and with the full k-points, the best other state lies 11.5 meV per Hf higher. The list leaves out the state without moments, which lies at +48."]}}